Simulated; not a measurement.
{"formula": "RbNp(SO4)2", "space_group": "P2_1/c", "property": "refractive index and optical absorption", "method": {"name": "r²SCAN by independent particles, moved to HSE06's gap, without excitons, local fields, phonons or spin–orbit coupling", "program": "dft", "known_error": "We have no test on magnets, and in our tests on 54 other crystals with direct gaps over 1.2 eV, it missed the refractive index measured below the gap by 3% on average."}, "notes": ["In a magnet one shift for all transitions is crude, and those within an ion's own shell, which colour many such crystals, are missing. With Np, spin–orbit coupling could lower the edge by anything from almost nothing to about 1.2 eV, and no value from this spectrum is corrected for that. If p, d or f levels of Np form a band edge, spin–orbit coupling mixes them, which can brighten a weak or forbidden transition, though not one that parity forbids. r²SCAN misplaces the f levels of Np, so the transitions from or to them are unreliable.", "Spin–orbit coupling, which is left out, splits a partly filled f shell, and may change the gap and this spectrum markedly.", "The onsets share the error of HSE06's gap. We have no test on such magnets, and in our tests on four magnetic dioxides of actinides HSE06 missed the measured gap by 0.3 eV on average.", "Coordinates of k are in the reciprocal axes of the conventional cell.", "The remaining notes are on the crystal's structure and ground state.", "A partly filled 5f shell has several states in r²SCAN, and a calculation can end in one that is up to 0.1 eV per atom above the lowest, with another gap and another ranking of the magnetic orders.", "The ground state's moments on neptunium are the spins alone, without the orbital moments that spin–orbit coupling brings. The real moments on neptunium, and their order, may be quite different, or they may vanish.", "r²SCAN puts the filled 5f levels of neptunium too high and the empty ones too low, so the real gap may be much wider than r²SCAN's, as it was by 1.5 to 2 eV in our tests of three dioxides.", "With spin–orbit coupling a gap in r²SCAN is usually too narrow, so it needn't be nearer the real one than the gap without.", "r²SCAN can choose the wrong magnetic order, or give one to a crystal that really has none."], "caution": "The crystal's structure or ground state is in some doubt; see the notes after the results.", "structure": {"cell": {"a": 9.223, "b": 5.392, "c": 15.275, "beta": 114.23}, "sites": [["Rb", "4e", 0.235, 0.2357, 0.3785], ["Np", "4e", 0.2704, 0.6868, 0.1347], ["S", "4e", 0.0336, 0.2401, 0.1011], ["S", "4e", 0.4939, 0.2264, 0.1423], ["O", "4e", 0.0683, 0.0605, 0.674], ["O", "4e", 0.0881, 0.502, 0.6492], ["O", "4e", 0.1227, 0.1945, 0.5424], ["O", "4e", 0.1387, 0.7244, 0.4595], ["O", "4e", 0.3307, 0.71, 0.3092], ["O", "4e", 0.4275, 0.5018, 0.5876], ["O", "4e", 0.433, 0.2376, 0.7189], ["O", "4e", 0.4465, 0.0538, 0.5789]], "relaxed_in": "r²SCAN", "starting_structure": "a measured one from the Crystallography Open Database"}, "values": {"refractive_index_at_long_wavelengths": 1.65, "electronic_permittivity": 2.72, "refractive_index_at_589_nm": 1.66, "refractive_index_at_589_nm_by_polarisation": {"at 23° from c": 1.65, "at 47° from a": 1.67, "along b": 1.67}, "birefringence_at_long_wavelengths": 0.021, "birefringence_at_589_nm": 0.022, "abbe_number": 70, "onset_of_direct_absorption_at_1_per_μm_eV": 4.25, "onset_above_band_gap_eV": 0.17, "onset_of_direct_absorption_at_10_per_μm_eV": 6.15, "direct_absorption_at_589_nm_per_μm": 0, "efficiency_of_an_ideal_solar_cell_0.5_μm_thick_by_direct_absorption_percent": 0.0}, "ground_state": {"method": "r²SCAN", "program": "dft", "energy_above_hull_meV_per_atom": 0, "magnetic_order": "ferromagnetic", "kind_of_order_is_decided_in_this_method": false}, "notes_on_the_results": {"notes": ["Every transition is moved up by 2.03 eV, which makes the least direct gap 4.09 eV, as in HSE06. That is also its band gap, to within 0.02 eV.", "The transition across r²SCAN's least direct gap, at the zone-boundary point k = (0.5, 0, 0), is forbidden or nearly so: its Kane energy 2|p|²/m is under 0.01 eV. No transition at that point up to 3.0 eV higher has a mean Kane energy of 1 eV.", "The polarisations' onsets lie close together: their spread, from where one reaches 1 per μm to where all do, is 0.03 eV.", "Up to 11 eV, the mean ε₂, smoothed by 0.1 eV, has peaks of 0.63 at 6.2 eV and 0.70 at 7.0 eV.", "The remaining notes are on the crystal's structure and ground state.", "The magnetic order is undecided, since the lowest states are too close to rank with confidence.", "The ground state's band edges weren't searched for again with spin–orbit coupling, so its gap with that may be too wide."]}, "run_times": {"this_property": ["HSE06 single point with band energies, 2 runs (48 atoms, 12 k-points, bands at 8 k-points, spin-polarised): 17 to 21 min each on 32 vCPUs (AMD EPYC).", "PBEsol+U single point, 2 runs (48 atoms, 4 k-points, spin-polarised): 39 to 79 s each on 4 vCPUs (AMD EPYC).", "PBEsol+U search for the lowest filling of the orbitals (48 atoms, 4 k-points, spin-polarised, light settings): 5.5 min on 4 vCPUs (AMD EPYC).", "r²SCAN single point with independent-particle optics, 2 runs (48 atoms, 60 k-points, spin-polarised): 4.6 min (1 k-point for the optics, 117 empty bands) and 69 min (194 empty bands, k·p interpolation between the k-points) on 16 vCPUs (AMD EPYC).", "Together these used 40 vCPU-hours."]}}